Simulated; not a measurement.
{"formula": "Ga3V8Mo4S24", "space_group": "P1", "property": "effective masses", "method": {"name": "r²SCAN without spin–orbit coupling or phonons, as the bare bands' conductivity masses, averaged over each edge's carriers at 300 K", "program": "The DFT code and BoltzTraP2 26.3.1"}, "notes": ["A carrier's mass is the harmonic mean over directions.", "The distance to the next band is the least at one k-point, among the states within 0.1 eV of the edge.", "A density-of-states mass is that of one band with both spins which would hold as many carriers.", "The moments are held in their order, which a real crystal may have lost at 300 K. Another order, even of nearly the same energy, can halve or double a heavy mass.", "Values are capped at 50 mₑ. A heavier mass is only rough, and the interpolation's noise can make it far too light.", "Coordinates of k are in the reciprocal axes of the conventional cell.", "The remaining notes are on the crystal's structure and ground state.", "r²SCAN can choose the wrong magnetic order, or give one to a crystal that really has none."], "caution": "Some of these results are doubtful; see the notes after them.", "values": {"electron_mass_mₑ": 29, "electron_masses_by_direction_mₑ": {"at 14° from [1−10]": 20, "at 14° from the normal to the ab plane": 26, "at 21° from [110]": "over 50"}, "electron_density_of_states_mass_mₑ": 7.3, "effective_density_of_conduction_states_at_300_K_per_cm3": 5e+20, "conduction_bottom_at": "Γ", "distance_to_the_next_conduction_band_of_its_spin_eV": 0.01, "distance_to_the_conduction_bottom_of_the_other_spin_eV": 0.15, "hole_mass_mₑ": 31, "hole_masses_by_direction_mₑ": {"at 9° from a": 18, "at 8° from [1−11]": 38, "at 12° from [011]": "over 50"}, "hole_density_of_states_mass_mₑ": 8.2, "effective_density_of_valence_states_at_300_K_per_cm3": 5.9e+20, "valence_top_at": "zone-boundary point k = (0.5, 0, −0.5)", "distance_to_the_next_valence_band_of_its_spin_eV": 0.1, "distance_to_the_valence_top_of_the_other_spin_eV": 0.04}, "structure": {"cell": {"a": 6.846, "b": 9.728, "c": 11.918, "alpha": 113.5, "beta": 106.23, "gamma": 91.01}, "sites": [["Ga", "1a", 0, 0, 0], ["Ga", "1a", 0.3337, 0.33, 0.6655], ["Ga", "1a", 0.6653, 0.6653, 0.3324], ["V", "1a", 0.0733, 0.4641, 0.1417], ["V", "1a", 0.1182, 0.9339, 0.6667], ["V", "1a", 0.2525, 0.6462, 0.5206], ["V", "1a", 0.4534, 0.2721, 0.3315], ["V", "1a", 0.5974, 0.9874, 0.1895], ["V", "1a", 0.7406, 0.129, 0.4748], ["V", "1a", 0.7872, 0.6066, 0.9986], ["V", "1a", 0.932, 0.3221, 0.8559], ["Mo", "1a", 0.1897, 0.5943, 0.9984], ["Mo", "1a", 0.3968, 0.7967, 0.8008], ["Mo", "1a", 0.5328, 0.93, 0.6686], ["Mo", "1a", 0.8559, 0.2586, 0.3312], ["S", "1a", 0.0596, 0.1932, 0.6654], ["S", "1a", 0.0623, 0.6985, 0.6624], ["S", "1a", 0.0704, 0.7108, 0.1753], ["S", "1a", 0.0826, 0.2217, 0.1807], ["S", "1a", 0.234, 0.3697, 0.4829], ["S", "1a", 0.2378, 0.8696, 0.4934], ["S", "1a", 0.2486, 0.3588, 0.9993], ["S", "1a", 0.264, 0.8597, 0.999], ["S", "1a", 0.3909, 0.527, 0.3316], ["S", "1a", 0.4089, 0.0511, 0.8401], ["S", "1a", 0.4132, 0.037, 0.3321], ["S", "1a", 0.4162, 0.5541, 0.8459], ["S", "1a", 0.5602, 0.2, 0.1545], ["S", "1a", 0.5671, 0.7066, 0.1501], ["S", "1a", 0.5849, 0.692, 0.6606], ["S", "1a", 0.6013, 0.1927, 0.666], ["S", "1a", 0.7245, 0.8616, 0.998], ["S", "1a", 0.7366, 0.3752, 0.5079], ["S", "1a", 0.7469, 0.3717, 0.9985], ["S", "1a", 0.7526, 0.8881, 0.5138], ["S", "1a", 0.8934, 0.5349, 0.8216], ["S", "1a", 0.9052, 0.0422, 0.8186], ["S", "1a", 0.9148, 0.0226, 0.3318], ["S", "1a", 0.9282, 0.5235, 0.3305]], "relaxed_in": "r²SCAN", "starting_structure": "a calculated one from the Materials Project"}, "ground_state": {"method": "r²SCAN", "program": "dft", "energy_above_hull_meV_per_atom": 25, "magnetic_order": "ferrimagnetic", "kind_of_order_is_decided_in_this_method": false}, "notes_on_the_results": {"notes": ["Electrons, whose edge lies at Γ: 20.3 mₑ at 14° from [1−10], 26.1 at 14° from the normal to the ab plane and 65 at 21° from [110], with a harmonic mean of 29.1. Their density-of-states mass, that of one band with both spins which would hold as many carriers as all their valleys do, is 7.32 mₑ. At the edge's own wavevector, the next band of its spin lies 0.06 eV higher. Among the states within 0.1 eV of the edge, that vertical distance falls to about 0.01 eV. The other spin's edge lies about 0.15 eV higher.", "Holes, whose edge lies at the zone-boundary point k = (0.5, 0, −0.5): 17.6 mₑ at 9° from a, 37.6 at 8° from [1−11] and 76 at 12° from [011], with a harmonic mean of 31.0. Their density-of-states mass, that of one band with both spins which would hold as many carriers as all their valleys do, is 8.17 mₑ. At the edge's own wavevector, the next band of its spin lies 0.20 eV lower. Among the states within 0.1 eV of the edge, that vertical distance falls to about 0.10 eV. The other spin's edge lies about 0.04 eV lower.", "HSE06 puts the valence top at zone-boundary point k = (0.5, 0, 0), so the holes' masses may differ from these.", "The gap of these bands, 0.41 eV, is well under HSE06's, 1.16, but HSE06 can overstate the gaps of such compounds, so either may be the nearer.", "The real crystal may be a metal, without these band edges.", "The remaining notes are on the crystal's structure and ground state.", "The magnetic order is undecided, since the lowest states are too close to rank with confidence.", "Without a U, the gap in r²SCAN of a compound with moments on an open d shell can be several times too narrow."], "on_the_method": {"known_error": "We have no test on magnets or on bands as narrow as its electrons' and holes', whose masses depend strongly on the functional, and whose real carriers often hop as small polarons."}}, "run_times": {"this_property": ["r²SCAN single point with band energies, 7 runs (39 atoms, 96 k-points, spin-polarised): from 97 s (bands at 1 k-point) to 6.2 min (bands at 160 k-points) on 16 vCPUs (AMD EPYC), summing to 30 min.", "BoltzTraP2, band interpolation and Boltzmann transport (39 atoms, 19 bands, 182 irreducible k-points): 5 s on 4 vCPUs (AMD EPYC).", "Together these used 8.0 vCPU-hours."]}}